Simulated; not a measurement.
{"formula": "SrYIn", "space_group": "Pnma", "property": "refractive index and optical absorption", "method": {"name": "r²SCAN by independent particles, moved to HSE06's gap, without excitons, local fields, phonons or spin–orbit coupling", "program": "dft"}, "notes": ["Coordinates of k are in the reciprocal axes of the conventional cell.", "The remaining notes are on the crystal's structure and ground state.", "In an intermetallic compound, boride, carbide or silicide of a transition metal, the gap in r²SCAN can be too wide as well as too narrow."], "caution": "Some of these results are doubtful; see the notes after them.", "structure": {"cell": {"a": 8.504, "b": 5.242, "c": 9.249}, "sites": [["Sr", "4c", 0.0173, 0.25, 0.1825], ["Y", "4c", 0.1496, 0.25, 0.5774], ["In", "4c", 0.2807, 0.25, 0.8981]], "relaxed_in": "r²SCAN", "starting_structure": "a calculated one from the Alexandria database"}, "values": {"refractive_index_at_589_nm": null, "onset_of_direct_absorption_at_1_per_μm_eV": null}, "ground_state": {"method": "r²SCAN", "program": "dft", "energy_above_hull_meV_per_atom": 27, "magnetic_order": "none"}, "notes_on_the_results": {"notes": ["The unshifted direct gap is under 0.15 eV. The dipoles grow as one over that gap, and a shift doesn't shrink them, so the absorption near the edge can be far too high. So none of the figures in these notes is given as a value.", "Optical spectrum by independent particles, in the DFT code with r²SCAN, without excitons, local fields, phonons or spin–orbit coupling. Every transition is moved up by 0.14 eV, which makes the least direct gap 0.22 eV, as in HSE06. That is also its band gap, to within 0.02 eV.", "The transition across r²SCAN's least direct gap, at a point near k = (0.1, 0, 0), is allowed: its Kane energy 2|p|²/m is 1.10 eV, as a mean over polarisations (0.00 along a, 3.3 along b and 0.00 along c).", "Averaged over polarisations, absorption reaches 1 per μm (10⁴ cm⁻¹) at 0.22 eV, which is 0.01 eV above the band gap of 0.21 eV, and 10 per μm at 0.71 eV. At 589 nm (2.10 eV) it is 64 per μm.", "Some polarisation reaches 1 per μm at 0.22 eV, and at 0.63 eV all of them do, a spread of 0.40 eV. By axis, it is first reached at 0.44 eV along a, 0.22 eV along b and 0.63 eV along c.", "Up to 7 eV, the mean ε₂, smoothed by 0.1 eV, has peaks of 36 at 1.0 eV and 4.9 at 6.2 eV.", "With the ions held, the mean permittivity is 33.74 in the static limit, for a long-wave index of 5.81 and a birefringence of 0.957. At 589 nm the mean refractive index is 2.60 (2.01 along a, 2.92 along b and 2.96 along c), with a birefringence of 0.942. That photon's energy lies above the direct gap, so the index there is the real part of a complex one, and can change fast with the wavelength. The mean index doesn't rise from 656 nm to 486, where it is 2.93 and 2.57, so it has no Abbe number.", "Sunlight (AM1.5G) offers 69.0 mA/cm² above the band gap of 0.21 eV, of which a film 500 nm thick on a mirror, with no reflection at its front, absorbs 68.5. With only the radiative loss of a perfect absorber with that gap, the film's efficiency would be 1.7%.", "The shift exceeds the gap that it corrects, so the strength of the absorption near the edge is uncertain."], "on_the_method": {"known_error": "Our tests don't cover a spectrum that fails its checks."}}, "run_times": {"this_property": ["HSE06 single point with band energies, 3 runs (12 atoms, 54 k-points): from 35 s (bands at 11 k-points) to 40 s (bands at 9 k-points) on 32 vCPUs (AMD EPYC), summing to 1.9 min.", "r²SCAN single point with independent-particle optics (12 atoms, 90 k-points, 45-point k-mesh for the optics, 179 bands, k·p interpolation between the k-points): 83 s on 4 vCPUs (AMD EPYC).", "r²SCAN single point with independent-particle optics (12 atoms, 90 k-points, 1 k-point for the optics, 57 empty bands): 33 s on 4 vCPUs (AMD EPYC).", "Together these used 67 vCPU-minutes."]}}